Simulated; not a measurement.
{"formula": "Ni4Nb2O9", "space_group": "Pbcn", "property": "electronic permittivity and Born charges", "method": {"name": "HSE06 perturbation theory, with the ions held, on the structure from r²SCAN+U (U = 2.4 eV on Ni), in its magnetic order", "program": "dft", "known_error": "In our tests of HSE06 on 15 magnetic insulators, beside four in which it gave no value or didn't finish, the electronic permittivity was typically 6% from the measured one, and no crystal's mean error was much over 10%, except in two compounds of Eu, whose values were 20 and 51% too high."}, "notes": ["The indices and the reflectance, at normal incidence, hold well below the gap and above the vibrations, and the polarisability is by Clausius and Mossotti's relation. A single permittivity is a mean over directions, and the single index and the reflectance follow from the mean electronic permittivity. The principal indices are listed lowest first, and the birefringence is their spread.", "Tensors have x along a and y in the plane of a and b, and a Born tensor is that of the atom at its site's listed position, with a row for each direction of the field. An element's sites are numbered in the structure's order.", "The structure's stability wasn't tested in HSE06.", "The remaining notes are on the crystal's structure and ground state.", "In our tests on oxides of divalent Mn or Ni, the gap in r²SCAN with a U was mostly too narrow, by up to 1.8 eV.", "r²SCAN+U can choose the wrong magnetic order, or give one to a crystal that really has none."], "structure": {"cell": {"a": 8.734, "b": 5.078, "c": 14.343}, "sites": [["Ni", "8d", 0.1638, -0.004, 0.187], ["Ni", "8d", 0.1649, 0.0067, 0.502], ["Nb", "8d", 0.0303, 0.5041, 0.8551], ["O", "4c", 0, 0.785, 0.25], ["O", "8d", 0.0048, 0.1652, 0.0856], ["O", "8d", 0.1491, 0.348, 0.2512], ["O", "8d", 0.1654, 0.3338, 0.5967], ["O", "8d", 0.1698, 0.3288, 0.9274]], "relaxed_in": "r²SCAN+U (U = 2.4 eV on Ni)", "starting_structure": "a measured one from the Crystallography Open Database"}, "values": {"electronic_permittivity": 4.83, "refractive_index": 2.2, "principal_refractive_indices": [2.165, 2.2, 2.23], "birefringence": 0.064, "reflectance_below_the_gap": 0.14, "electronic_polarisability_Å3_per_formula_unit": 21.3, "electronic_permittivity_tensor": [[4.69, 0, 0], [0, 4.84, 0], [0, 0, 4.97]], "born_charges_e": [{"site": "Ni1", "mean": 2.15, "tensor": [[2.29, -0.04, 0], [0.15, 2.35, -0.09], [0.06, 0.01, 1.8]]}, {"site": "Ni2", "mean": 2.45, "tensor": [[2.23, 0.11, 0.03], [-0.15, 2.31, -0.03], [0.01, -0.01, 2.81]]}, {"site": "Nb", "mean": 5.88, "tensor": [[5.48, -0.09, -0.43], [0.32, 5.91, -0.01], [-0.11, -0.21, 6.25]]}, {"site": "O1", "mean": -2.29, "tensor": [[-1.58, 0, 0.41], [0, -2.71, 0], [0.16, 0, -2.59]]}, {"site": "O2", "mean": -2.36, "tensor": [[-1.7, 0.61, 0.02], [0.39, -3.21, -1.03], [0.06, -1.17, -2.17]]}, {"site": "O3", "mean": -2.33, "tensor": [[-2.22, 0.52, 0.81], [0.5, -1.87, -0.46], [0.64, -0.49, -2.9]]}, {"site": "O4", "mean": -2.41, "tensor": [[-2.86, 0.51, 0.55], [0.6, -2.22, -0.31], [0.61, -0.28, -2.14]]}, {"site": "O5", "mean": -2.23, "tensor": [[-2.43, 0.75, -1.17], [0.65, -1.92, 0.73], [-1.32, 1.0, -2.34]]}]}, "ground_state": {"method": "r²SCAN+U", "program": "dft", "energy_above_hull_meV_per_atom": 12, "magnetic_order": "ferrimagnetic"}, "notes_on_the_results": {"notes": ["The remaining notes are on the crystal's structure and ground state.", "Its opposed Ni moments are equal, as in an antiferromagnet, and it counts as ferrimagnetic only because no symmetry relates their sites."]}, "run_times": {"this_property": ["HSE06 single point (60 atoms, 8 k-points, spin-polarised): 2.7 min on 16 vCPUs (AMD EPYC).", "HSE06 DFPT permittivity and Born charges with their ground state (60 atoms, 8 k-points, spin-polarised): 98 min on 32 vCPUs (AMD EPYC).", "Together these used 53 vCPU-hours."]}}